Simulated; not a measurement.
{"formula": "Hf3MoC4", "space_group": "R-3m", "property": "optical response and colour of a metal", "method": {"name": "r²SCAN", "program": "dft", "known_error": "In our tests on 21 metals, its reflectance near 633 nm missed the measured one by 4 percentage points in the median, but by 19 to 28 in copper, TiN and AuAl₂, and in an earlier test by 38 in VN."}, "notes": ["The spectrum is that of independent particles, without local fields or spin–orbit coupling. The free electrons' damping isn't calculated, but taken as 0.1 eV. The transitions between bands are smeared by 0.1 eV, and their lifetimes, which would smooth peaks and dips, are left out.", "A reflectance is a flat surface's at normal incidence, and the colour is that of its mirror reflection in daylight. They and ε are means over polarisations. The film is free-standing and has that mean ε, and the sunlight is AM1.5G. The sphere is far smaller than the wavelength, and a value for a range is a mean over photon energy. The dip is the lowest clear local minimum from 390 to 750 nm, and its place is only rough.", "The lowest plasmon is taken as the first energy at which ε₁ rises through zero with an ε₂ under 2, or under 5 if that zero is sharp. The strongest peak of energy loss can lie far higher. Over 8 eV ε₁ often grazes zero, so the plasmon can be many eV wide, and another zero could have counted. Its energy hasn't been tested against measurement."], "values": {"unscreened_plasma_energy_of_free_electrons_eV": 2.8, "polarisation_of_plasmon_and_onset": "none, as they are those of the mean ε", "lowest_plasmon_eV": 22.09, "interband_onset_eV": null, "reflectance_percent": {"450 nm": 39, "550 nm": 43, "633 nm": 49, "650 nm": 50}, "permittivity_at_633_nm": {"ε1": 0.18, "ε2": 15}, "dip_in_reflectance": {"wavelength_nm": 470, "reflectance_percent": 37}, "interband_ε2": {"0.5 eV": 8.7, "0.75 eV": 26, "1 eV": 69, "1.25 eV": 35, "1.5 eV": 26, "2 eV": 15, "3 eV": 12, "5 eV": 11}, "colour_CIELAB": {"L*": 72, "a*": 4, "b*": 6, "C*": 7}, "sunlight_absorbed_by_an_opaque_piece_percent": 47, "daylight_through_a_10_nm_film_percent": 34, "width_of_hyperbolic_range_eV": 0.0, "absorption_of_a_small_sphere_in_water_um2_per_um3": {"400 to 700 nm": 15, "700 to 1350 nm": 4.7}, "mean_interband_ε2_from_800_to_2500_nm": 36}, "structure": {"cell": {"a": 3.229, "c": 31.555}, "sites": [["Hf", "3a", 0, 0, 0], ["Hf", "6c", 0, 0, 0.2477], ["Mo", "3b", 0, 0, 0.5], ["C", "6c", 0, 0, 0.1281], ["C", "6c", 0, 0, 0.3762]], "relaxed_in": "r²SCAN", "starting_structure": "a calculated one, made by putting other elements into a structure from the Materials Project or the Crystallography Open Database and relaxing it with the learned potential PET-OMat"}, "ground_state": {"method": "r²SCAN", "program": "dft", "energy_above_hull_meV_per_atom": 64, "magnetic_order": "none"}, "notes_on_the_results": {"notes": ["The mean ε₁ first rises through zero at 0.40 eV, but with an ε₂ of 18 that is too damped to count as a plasmon. The lowest zero that is sharp, or has little loss, is the plasmon at 22.09 eV.", "Up to 8 eV, the mean ε₂ of the transitions between bands has local peaks of 69 at 1.0 eV and 15 at 4.3 eV. It is already over 1 at 0.3 eV, the lowest energy that is looked at, so no onset is given. A clear window, in which it stays under 1 just above the plasmon, is looked for only where the plasmon lies under 5 eV.", "At 633 nm, by axis, ε is −1.5 + 15i across c and 3.5 + 15i along c. Depending on the polarisation, it reflects 51% across c and 45% along c, a contrast of 6 points.", "The absorption of a small sphere of it in water has no strong, clear peak between 0.5 and 5 eV, but rises to 40 μm² per μm³ by 5 eV. The sphere's plasmon needs ε₁ near −3.5 and a small ε₂.", "From 6.74 eV to 7.69 eV, ε₁ is negative for one polarisation and positive for another, and that is the widest of several such stretches. But to count as hyperbolic it has to be larger in size than ε₂ in both, and no such range is 0.05 eV wide. Within that stretch it comes nearest at 7.38 eV, where ε is −0.57 + 7.3i across c and 0.62 + 8.4i along c."]}, "run_times": {"this_property": ["r²SCAN single point with independent-particle optics (8 atoms, 675 k-points, 52 empty bands): 9.0 min on 4 vCPUs (AMD EPYC)."]}}